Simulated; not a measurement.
{"formula": "AgGaTe2", "space_group": "I-42d", "property": "the optical frequencies, with the atoms that move in each", "method": {"name": "lattice dynamics at Γ, starting from the crystal as relaxed in OFR2", "program": "VASP 6.6.1", "run_in": "OFR2", "as_run": ["VASP calculated the vibrations at Γ from displacements in OFR2, for the relaxed crystal."], "in_general": "The harmonic frequencies at the zone centre of the primitive cell are calculated in the ground state's own method and magnetic order, for a metal or an insulator. They leave out the longitudinal shift, anharmonicity and the rest of the zone, so they can't show that a crystal is stable. Against 15 or more crystals' measurements, r²SCAN's and HSE06's highest frequency was typically 2 or 3% off, more if soft. Our DFT code gives the force constants, or VASP the forces on displaced atoms, from which our own scripts take them. The scripts impose the crystal's symmetry and the acoustic sum rule, and find the modes."}, "notes": ["VASP calculated the vibrations at Γ from displacements in OFR2, for the relaxed crystal."], "values": {"lowest_optical_vibration_at_Γ_in_cm⁻¹": 29, "highest_vibration_at_Γ_without_the_longitudinal_shift_in_cm⁻¹": 202}, "structure": {"cell": {"a": 6.295, "c": 12.063}, "sites": [["Ag", "4a", 0, 0, 0], ["Ga", "4b", 0, 0, 0.5], ["Te", "8d", 0.2662, 0.25, 0.125]], "relaxed_in": "OFR2", "starting_structure": "a measured one from the Crystallography Open Database"}, "notes_on_the_results": {"notes": ["Optical vibrations at Γ in cm⁻¹, each with the element that has the largest share of its kinetic energy: 29 (×2, 53% Ag), 53 (39% Ag), 57 (61% Ag), 64 (×2, 51% Te), 116 (×2, 63% Ag), 125 (100% Te), 128 (100% Te), 130 (46% Te), 136 (61% Te), 140 (100% Te), 140 (×2, 58% Te), 195 (×2, 60% Ga), 196 (57% Ga), 201 (75% Ga), 202 (×2, 75% Ga). In a polar crystal these are the transverse frequencies.", "Each element's frequency in cm⁻¹, if one of its atoms moved in every primitive cell, all in step, with the other atoms held, as a root mean square over sites and directions: Ag 93, Ga 168 and Te 124. The root mean square of all the frequencies at Γ, with the three acoustic ones as zero, is 130 cm⁻¹."]}, "run_times": {"this_calculation": ["VASP, OFR2 forces in one displaced cell for Γ phonons, 24 runs (8 atoms): from 3.9 min (147 k-points) to 48 min (800 k-points) on 16 vCPUs, summing to 7.7 h."]}}